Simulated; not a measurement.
{"material": "amorphous SiO₂/largely crystalline HfO₂ with an oxide layer of 75% La and 25% Ga", "family": "dipole layers between amorphous silica and largely crystalline hafnia", "design": {"dopant": "La", "codopant": "Ga", "share": 25}, "added_cations_1e14_per_cm2": {"Ga": 1.81, "La": 5.44}, "method": "Learned potentials made this structure. NEP89 quenched the two films, and PET-MAD relaxed them, and then, with every mass set to 25 u, melted the middle of the stack at 5000 K, held it at 3200 K for 4.5 ps, cooled it to 1400 K in 9 ps and then to 100 K, and relaxed it. r²SCAN at 500 eV (PAW, Γ point, dipole correction) then relaxed it for up to 12 steps, towards 0.12 eV/Å. Atoms tagged 0 stayed where the potentials put them, and those tagged 2 moved as one body. The undoped stacks' and crystalline oxides' values were calculated beforehand in the DFT code, with the same PAW files. A threshold shift is the vacuum step of a blank, which is the same stack with a layer of HfO₂, less this stack's.", "check_against_measurements": "This method missed its check: for six elements, differences between mean shifts were 0.32 V off, where 0.25 was allowed and predicting no change gives 0.44. That supports a large change's direction, and not its size. The other quantities are unchecked. No measured shift was compared for Ga.", "limits": "There is no silicon channel, gate metal or fixed charge, and the layer was put at the interface by hand. The potentials have no explicit long-range electrostatics. PET-MAD's energies favour large dipoles more than r²SCAN's do, so it probably exaggerates differences between layers. The slab's free faces can set its gap. The melt's height is fixed by an assumed volume for each oxide, which the added thickness mostly repeats.", "note": "This is one small glass. Its step scatters from glass to glass by 0.6 to 1.2 V, depending on the layer, so only the mean of many is a prediction. A state's shares are as the DFT code divides it among the atoms, and another division would give other shares.", "zero_of_the_shifts": "The blank only adds HfO₂ to HfO₂, which should shift nothing, yet its vacuum step lies 0.26 ± 0.05 V from that of the stack with no layer, for an unknown cause. So the zero of these shifts is unsure by about that much, and those from the blank were mostly more negative than the measured ones.", "threshold_shift_of_all_cells_V": {"mean": -0.557, "standard_error": 0.062, "cells": 128, "mean_from_the_stack_with_no_layer": -0.292}, "r2SCAN": {"vacuum_step_hafnia_less_silica_eV": -0.713, "slab_gap_eV": 3.897, "highest_filled_state_shares": {"O": 0.95, "Si": 0.0, "Hf": 0.05, "La": 0.0, "Ga": 0.0}, "lowest_empty_state_shares": {"O": 0.55, "Si": 0.13, "Hf": 0.08, "La": 0.2, "Ga": 0.04}, "threshold_shift_V": -0.858, "largest_force_left_eV_per_angstrom": 0.06, "dopants": {"Ga": {"effective_coordination_number": 4.37, "oxygen_bond_angstrom": 1.882, "share_of_its_oxygens_on_Si": 0.44, "share_of_its_oxygens_on_Hf": 0.56}, "La": {"effective_coordination_number": 5.85, "oxygen_bond_angstrom": 2.461, "share_of_its_oxygens_on_Si": 0.38, "share_of_its_oxygens_on_Hf": 0.72}}, "Si_O_Si_bridges": 40, "oxygens_on_one_Si": 16, "O_O_bonds": 0}, "structure_from_the_learned_potentials": {"cell_angstrom": [10.5, 10.5, 29.0], "elements": "O Si Si O O Si Si O O Si O O O O O O Si Si O O O O O Si O O O O O Si O O Si Si Si O O O O O Si O Si O O Si O Si O O O O O O Si Si Si O Si O Si O O O O O Si Si Si O O O O O O O Hf O O Hf Hf O Hf O Hf O O Hf O O O Hf O O Hf O Hf O O Hf O O O O Hf O O O Hf Hf O O O Hf O Hf O Hf O O O Hf O Hf O Hf O O O Hf O O Hf O O Hf O Hf O O O Hf O O O O La La O La O Ga La Ga O O La O O O O O O La", "tags": "01110110100100100000110011110000010110001101001101000110001101001101100012212112121121211212222111121122221221122221211121122112121112212211212211111111111111111111", "positions_angstrom": [[3.617, 1.126, 7.249], [9.108, 1.329, 16.47], [7.255, 8.813, 13.818], [8.215, 1.252, 10.235], [2.63, 7.328, 5.422], [0.04, 6.097, 13.492], [3.357, 1.872, 11.419], [6.095, 4.151, 5.66], [10.45, 7.641, 13.025], [1.507, 3.139, 6.045], [9.418, 0.23, 5.876], [0.11, 5.449, 10.528], [2.141, 4.634, 5.806], [0.182, 6.115, 5.868], [4.453, 0.779, 11.915], [10.441, 2.784, 5.713], [6.279, 2.517, 5.85], [1.749, 6.162, 6.198], [7.219, 9.412, 6.728], [8.988, 1.961, 7.799], [9.529, 7.914, 10.631], [7.135, 2.491, 12.471], [2.459, 2.173, 5.149], [8.832, 9.543, 6.829], [1.94, 4.36, 18.067], [1.426, 7.768, 9.721], [1.442, 5.411, 13.169], [0.194, 9.998, 12.042], [9.32, 8.074, 6.433], [2.61, 7.685, 8.518], [4.846, 8.746, 6.189], [6.202, 2.205, 7.449], [6.778, 5.261, 6.65], [7.455, 2.584, 10.894], [9.443, 6.507, 6.804], [6.012, 6.345, 10.694], [8.157, 8.417, 15.114], [1.699, 2.822, 7.64], [9.465, 6.393, 8.436], [7.808, 2.2, 5.398], [9.702, 8.724, 12.04], [4.604, 8.152, 11.199], [3.26, 8.761, 5.966], [10.43, 2.992, 11.965], [5.09, 1.649, 5.133], [9.194, 1.832, 6.174], [3.037, 1.784, 9.821], [10.433, 6.881, 9.732], [9.324, 9.931, 8.328], [9.351, 5.174, 12.767], [3.969, 6.852, 8.832], [2.619, 8.9, 7.444], [6.53, 4.688, 8.15], [10.343, 0.462, 15.857], [5.432, 6.974, 12.12], [3.077, 2.262, 8.276], [6.088, 8.315, 7.095], [6.265, 6.781, 6.605], [9.748, 4.33, 11.373], [2.018, 1.208, 12.08], [3.602, 1.123, 5.618], [3.614, 3.296, 12.168], [8.343, 5.433, 6.305], [1.749, 6.509, 7.806], [0.241, 1.156, 9.638], [8.276, 9.229, 12.616], [5.746, 3.326, 8.527], [9.293, 0.937, 9.015], [5.185, 7.428, 9.777], [5.972, 8.356, 8.728], [3.092, 10.142, 5.116], [4.138, 3.494, 8.376], [5.255, 1.009, 17.936], [0.234, 7.796, 21.861], [0.283, 9.547, 23.816], [7.746, 5.668, 16.126], [1.649, 9.545, 22.341], [4.516, 5.834, 19.797], [0.608, 0.765, 18.76], [6.898, 2.538, 22.359], [8.404, 4.353, 19.874], [5.486, 0.793, 21.871], [2.699, 7.52, 16.343], [7.199, 6.091, 20.247], [9.489, 4.289, 23.451], [4.291, 2.674, 19.945], [8.341, 9.543, 23.881], [8.217, 7.837, 19.783], [9.798, 2.85, 16.752], [8.009, 4.288, 22.073], [2.245, 2.072, 16.943], [6.898, 6.039, 22.359], [3.084, 9.543, 23.875], [8.343, 6.042, 23.881], [1.648, 2.544, 22.338], [7.595, 9.69, 20.232], [3.135, 4.346, 19.722], [10.111, 5.936, 15.04], [9.637, 6.217, 19.401], [6.901, 9.54, 22.355], [1.902, 6.088, 20.308], [2.138, 9.096, 20.152], [5.528, 2.538, 23.832], [5.482, 4.288, 21.873], [1.647, 6.045, 22.341], [2.764, 7.796, 22.057], [9.59, 2.734, 19.593], [8.012, 7.79, 22.068], [9.488, 7.791, 23.451], [5.835, 2.682, 18.755], [7.139, 2.654, 20.292], [5.483, 7.784, 21.872], [8.342, 2.538, 23.884], [9.49, 0.792, 23.45], [5.528, 6.037, 23.832], [9.05, 7.179, 16.347], [0.232, 4.294, 21.86], [0.693, 2.743, 18.347], [4.057, 3.387, 14.946], [6.156, 9.873, 14.317], [0.285, 2.544, 23.817], [1.911, 0.239, 15.92], [4.544, 4.061, 17.791], [4.231, 4.292, 23.453], [5.527, 9.541, 23.822], [3.228, 4.69, 13.631], [1.787, 2.737, 20.144], [2.766, 0.793, 22.055], [2.804, 5.549, 15.618], [4.231, 7.792, 23.453], [5.143, 8.559, 19.026], [9.914, 8.989, 19.528], [0.811, 7.499, 19.195], [2.762, 4.297, 22.057], [0.284, 6.042, 23.817], [3.803, 7.652, 20.073], [0.237, 0.798, 21.859], [4.232, 0.791, 23.452], [4.691, 7.635, 16.299], [0.402, 7.536, 17.192], [8.014, 0.791, 22.064], [9.294, 0.494, 19.71], [3.085, 2.544, 23.868], [3.085, 6.046, 23.872], [1.989, 8.785, 14.918], [3.222, 0.573, 14.483], [2.728, 9.579, 12.812], [5.858, 6.075, 17.763], [8.409, 3.895, 10.591], [8.553, 3.96, 14.95], [4.387, 6.09, 12.926], [3.134, 3.819, 16.566], [5.425, 1.6, 13.867], [0.337, 1.29, 11.413], [6.098, 2.84, 10.023], [6.509, 7.495, 13.172], [3.085, 0.6, 19.272], [2.949, 9.76, 17.238], [7.857, 1.748, 15.495], [7.26, 4.164, 18.279], [8.474, 0.69, 17.867], [2.726, 7.297, 18.33], [7.707, 7.824, 17.837], [5.889, 9.543, 17.017]]}, "structure_after_r2SCAN": {"cell_angstrom": [10.5, 10.5, 29.0], "elements": "O Si Si O O Si Si O O Si O O O O O O Si Si O O O O O Si O O O O O Si O O Si Si Si O O O O O Si O Si O O Si O Si O O O O O O Si Si Si O Si O Si O O O O O Si Si Si O O O O O O O Hf O O Hf Hf O Hf O Hf O O Hf O O O Hf O O Hf O Hf O O Hf O O O O Hf O O O Hf Hf O O O Hf O Hf O Hf O O O Hf O Hf O Hf O O O Hf O O Hf O O Hf O Hf O O O Hf O O O O La La O La O Ga La Ga O O La O O O O O O La", "tags": "01110110100100100000110011110000010110001101001101000110001101001101100012212112121121211212222111121122221221122221211121122112121112212211212211111111111111111111", "positions_angstrom": [[3.617, 1.126, 7.249], [9.393, 0.848, 16.065], [7.553, 8.529, 13.726], [8.223, 1.19, 10.21], [2.63, 7.328, 5.422], [0.335, 5.933, 13.267], [3.511, 1.748, 11.321], [6.095, 4.151, 5.66], [10.708, 7.517, 12.939], [1.507, 3.139, 6.045], [9.418, 0.23, 5.876], [0.314, 5.293, 10.292], [2.141, 4.634, 5.806], [0.182, 6.115, 5.868], [4.629, 0.653, 11.741], [10.441, 2.784, 5.713], [6.279, 2.517, 5.85], [1.749, 6.162, 6.198], [7.219, 9.412, 6.728], [8.988, 1.961, 7.799], [9.608, 7.745, 10.634], [7.326, 2.519, 12.438], [2.459, 2.173, 5.149], [8.832, 9.543, 6.829], [2.241, 3.821, 17.732], [1.477, 7.761, 9.733], [1.75, 5.326, 12.839], [0.43, 9.85, 11.84], [9.32, 8.074, 6.433], [2.61, 7.685, 8.518], [4.846, 8.746, 6.189], [6.202, 2.205, 7.449], [6.778, 5.261, 6.65], [7.544, 2.568, 10.837], [9.443, 6.507, 6.804], [6.118, 6.202, 10.505], [8.415, 8.003, 14.998], [1.699, 2.822, 7.64], [9.465, 6.393, 8.436], [7.808, 2.2, 5.398], [9.926, 8.598, 11.986], [4.777, 7.992, 11.223], [3.26, 8.761, 5.966], [10.517, 2.888, 11.893], [5.09, 1.649, 5.133], [9.194, 1.832, 6.174], [3.065, 1.641, 9.752], [10.517, 6.791, 9.676], [9.324, 9.931, 8.328], [9.578, 5.143, 12.504], [3.969, 6.852, 8.832], [2.619, 8.9, 7.444], [6.53, 4.688, 8.15], [10.596, -0.02, 15.392], [5.704, 6.767, 12.007], [3.077, 2.262, 8.276], [6.088, 8.315, 7.095], [6.265, 6.781, 6.605], [9.921, 4.228, 11.173], [2.187, 1.14, 12.067], [3.602, 1.123, 5.618], [3.778, 3.233, 11.866], [8.343, 5.433, 6.305], [1.749, 6.509, 7.806], [0.277, 1.168, 9.584], [8.568, 9.178, 12.64], [5.746, 3.326, 8.527], [9.313, 0.93, 9.008], [5.241, 7.344, 9.732], [5.972, 8.356, 8.728], [3.092, 10.142, 5.116], [4.138, 3.494, 8.376], [5.561, 0.55, 17.366], [0.503, 7.169, 21.462], [0.551, 8.92, 23.417], [8.061, 5.144, 15.704], [1.917, 8.918, 21.942], [4.828, 5.321, 19.34], [0.896, 0.169, 18.298], [7.166, 1.912, 21.961], [8.691, 3.712, 19.485], [5.755, 0.167, 21.472], [3.077, 7.172, 16.048], [7.531, 5.449, 19.875], [9.758, 3.663, 23.053], [4.618, 2.096, 19.535], [8.61, 8.916, 23.482], [8.589, 7.193, 19.487], [10.115, 2.319, 16.41], [8.277, 3.662, 21.674], [2.548, 1.556, 16.604], [7.166, 5.413, 21.96], [3.353, 8.917, 23.477], [8.612, 5.416, 23.482], [1.917, 1.918, 21.94], [7.87, 9.053, 19.793], [3.469, 3.783, 19.37], [10.474, 5.54, 14.781], [9.958, 5.614, 18.944], [7.169, 8.914, 21.956], [2.202, 5.476, 19.924], [2.358, 8.496, 19.812], [5.796, 1.912, 23.433], [5.75, 3.661, 21.474], [1.916, 5.419, 21.942], [3.032, 7.169, 21.658], [9.891, 2.097, 19.222], [8.28, 7.164, 21.669], [9.756, 7.165, 23.052], [6.136, 2.132, 18.322], [7.423, 2.047, 19.885], [5.752, 7.158, 21.474], [8.611, 1.912, 23.486], [9.758, 0.165, 23.051], [5.797, 5.41, 23.433], [9.348, 6.656, 16.096], [0.5, 3.667, 21.461], [1.019, 2.163, 18.005], [4.245, 3.002, 14.597], [6.404, 9.497, 14.278], [0.553, 1.918, 23.418], [2.139, -0.24, 15.637], [4.855, 3.49, 17.379], [4.499, 3.666, 23.054], [5.795, 8.914, 23.423], [3.474, 4.492, 13.406], [2.102, 2.142, 19.767], [3.034, 0.166, 21.656], [3.103, 5.162, 15.37], [4.499, 7.165, 23.054], [5.117, 8.502, 18.883], [10.22, 8.407, 19.155], [1.127, 6.928, 18.808], [3.03, 3.67, 21.658], [0.552, 5.416, 23.419], [4.071, 7.125, 19.723], [0.505, 0.172, 21.46], [4.5, 0.165, 23.053], [5.074, 7.202, 16.085], [0.698, 7.111, 16.843], [8.283, 0.164, 21.666], [9.606, -0.111, 19.271], [3.354, 1.917, 23.469], [3.354, 5.419, 23.474], [2.342, 8.361, 14.549], [3.488, 0.182, 14.255], [2.893, 9.341, 12.528], [6.181, 5.433, 17.261], [8.558, 3.805, 10.428], [8.92, 3.476, 14.452], [4.76, 5.857, 12.885], [3.372, 3.342, 16.234], [5.658, 1.216, 13.796], [0.536, 1.186, 11.344], [6.162, 2.847, 10.01], [6.913, 7.266, 12.902], [3.48, -0.04, 18.934], [3.115, 9.188, 16.922], [8.161, 1.321, 15.093], [7.594, 3.56, 17.862], [8.75, 0.108, 17.421], [3.027, 6.751, 17.985], [7.946, 7.182, 17.581], [6.401, 9.038, 16.87]]}, "run_times": ["melt and quench of 2 cells with the learned potential PET-MAD, 64 runs (164 atoms): 2,234 to 7,259 s each on 4 vCPUs (AMD EPYC, Intel Xeon).", "r²SCAN relaxation, 128 runs (164 atoms): 120 to 1,363 s each on 16 vCPUs (AMD EPYC, Intel Xeon).", "HSE06 single point, 4 runs (164 atoms): 431 to 812 s each on 16 vCPUs (AMD EPYC, Intel Xeon)."]}